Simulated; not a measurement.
{"formula": "Cu2InAlS4", "space_group": "I-42m", "property": "point defect", "of": {"defect": "S vacancy"}, "method": {"name": "DD-RSH-CAM supercell at one k-point, with the atoms held where r²SCAN left them after a search in PBEsol, and corrected for its size", "program": "VASP 6.6.1, with our DFT code for the band gap and the permittivities, and pydefect 0.10.1 for the correction", "known_error": "Seven anion vacancies' levels were 0.2 eV from measured ones on average."}, "notes": ["Charges from +2 to 0 were calculated, in a supercell of 48 atoms whose images lie 10.1 Å apart. There, at one mean-value k-point, away from Γ, VASP relaxed six defect structures with PBEsol, and then, with r²SCAN, the best at each charge that the defect held. A relaxation stops, often at its first step in the second functional, once it is predicted to gain under 4 meV more in the first or 8 meV in the second, and that gain is counted. One that runs out of steps may have up to 50 meV left. The size correction (after Kumagai and Oba) uses a static permittivity of 8.7 to 9.8 by axis.", "The remaining notes are on the crystal's structure and ground state.", "r²SCAN puts Cu's and Ag's filled d levels too high, so such a compound's gap is typically 0.6 to 1.1 eV too narrow, and can close."], "caution": "Some of these results are doubtful; see the notes after them.", "structure": {"cell": {"a": 5.416, "c": 10.739}, "sites": [["Cu", "4d", 0, 0.5, 0.25], ["In", "2a", 0, 0, 0], ["Al", "2b", 0, 0, 0.5], ["S", "8i", 0.2325, 0.2325, 0.3689]], "relaxed_in": "r²SCAN", "starting_structure": "a calculated one from the Alexandria database"}, "values": {"host_band_gap_eV": 2.41, "stable_charges": [0], "further_charges_may_be_stable": true, "transition_levels": []}, "ground_state": {"method": "r²SCAN", "program": "our DFT code", "energy_above_hull_meV_per_atom": 4, "magnetic_order": "none"}, "notes_on_the_results": {"notes": ["VASP then ran DD-RSH-CAM on one of the defect's structures and on the perfect cell, with the atoms held. Those are the states that were stable in r²SCAN or might become so, and the hybrid hasn't tested any other charge. The valence-band top is the perfect cell's highest level, moved by r²SCAN's step from its k-point to the true top, and the gap of 2.4 eV is DD-RSH-CAM's by our DFT code. DD-RSH-CAM's share of exact exchange falls from 100% at short range to 15% at long range, which is the inverse of the crystal's electronic permittivity, and is half way between at 0.4 Å. In our tests DD-RSH-CAM gives Cu₂O its measured gap, but makes those of CuCl, CuBr and CuI 0.5 to 0.8 eV too wide.", "The defect is neutral at every Fermi level, with no level found in the gap. No positive state was found to be stable in the gap. No negative state was found to be stable in the gap.", "Counting from the valence-band top, the study from r²SCAN's energies, in HSE06's gap of 1.8 eV, has no level in the gap.", "At a charge of 0, its nearest Al (at first 2.27 Å away) moves about 0.1 Å inwards, its 2 nearest Cu (at first 2.31 Å away) move about 0.55 Å outwards, and its nearest In (at first 2.49 Å away) moves about 0.7 Å inwards.", "No run was made at a negative charge, since the search stops where PBEsol shows no level of the defect's own for more electrons, so such a state isn't ruled out."]}, "run_times": {"this_property": ["Our DFT code, r²SCAN DFPT permittivity and Born charges with their ground state (8 atoms, 147 k-points, 9×9×9 k-mesh for the density and further k-points of its own for the field's response): 41 s on 16 vCPUs (AMD EPYC).", "Our DFT code, RPA@r²SCAN dielectric matrix at one q-point with its ground state (8 atoms, 4 k-points, 657 empty bands, 150 eV screening cutoff): 11 s on 16 vCPUs (AMD EPYC).", "Our DFT code, DD-RSH-CAM single point (8 atoms, 5×5×5 k-mesh): 43 s on 16 vCPUs (AMD EPYC).", "Our DFT code, DD-RSH-CAM's screened stand-in single point with band energies (8 atoms, 5×5×5 k-mesh, bands at 1 k-point): 54 s on 16 vCPUs (AMD EPYC).", "Our DFT code, r²SCAN single point (8 atoms, 75 k-points): 8 s on 4 vCPUs (AMD EPYC).", "Our DFT code, HSE06 single point with band energies (8 atoms, 5×5×5 k-mesh, bands at 1 k-point): 44 s on 16 vCPUs (AMD EPYC).", "Our DFT code, r²SCAN single point with band energies (8 atoms, 147 k-points, bands at 4 k-points): 9 s on 4 vCPUs (AMD EPYC).", "Our DFT code, r²SCAN DFPT Γ-point phonons, permittivity and Born charges with their ground state (8 atoms, 147 k-points, 9×9×9 k-mesh for the density and further k-points of its own for the field's response): 49 s on 16 vCPUs (AMD EPYC).", "pydefect, finite-size charge corrections, 3 runs: 2 s each on 4 vCPUs (AMD EPYC), summing to 6 s.", "Its runs, timed or not, include those on the perfect crystal, and the semilocal search for the defect's structures."]}}